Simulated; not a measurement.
{"formula": "La2CuTe4", "space_group": "P2_1/m", "property": "plasma frequency and Fermi velocity", "method": {"name": "r²SCAN+rVV10", "program": "The DFT code and BoltzTraP2 26.3.1", "known_error": "In our tests on 28 metals, its plasma frequencies missed the measured ones by 13% in the median and were mostly too high, most of all in the magnets Fe and FeSn, at 1.7 and 2.6 times the measured."}, "notes": ["BoltzTraP2 interpolated the bands from 390 irreducible k-points. The sums over the Fermi surface are at 300 K, without spin–orbit coupling. The plasma frequency is Drude's, unscreened. All electrons are taken to have one mean free path λ, which isn't calculated. Correlations that make electrons heavier are left out."], "caution": "Some of these results are doubtful; see the notes after them.", "values": {"plasma_frequency_eV": 3.1, "rms_fermi_velocity_1e5_m_per_s": 10.3, "resistivity_times_mean_free_path_1e-16_ohm_m2": 56.1, "lowest_plasma_frequency_eV": 0.66, "highest_plasma_frequency_eV": 5.27, "resistivity_times_mean_free_path_along_best_axis_1e-16_ohm_m2": 20.4, "resistivity_times_mean_free_path_along_worst_axis_1e-16_ohm_m2": 471}, "structure": {"cell": {"a": 7.642, "b": 6.448, "c": 8.95, "beta": 107.04}, "sites": [["La", "2e", 0.2337, 0.25, 0.4356], ["La", "2e", 0.2394, 0.25, 0.9323], ["Cu", "2e", 0.7649, 0.25, 0.3155], ["Te", "2e", 0.9188, 0.25, 0.6083], ["Te", "2e", 0.9223, 0.25, 0.1023], ["Te", "4f", 0.4911, 0.5052, 0.2471]], "relaxed_in": "r²SCAN+rVV10", "starting_structure": "a calculated one from the Alexandria database"}, "ground_state": {"method": "r²SCAN+rVV10", "program": "dft", "energy_above_hull_meV_per_atom": 34, "magnetic_order": "none"}, "notes_on_the_results": {"notes": ["The plasma frequency is 5.27 eV along b, 0.72 along c and 0.66 normal to the bc plane, with a root mean square of 3.10. On their own k-mesh, these sums have 0.10 states per eV and atom at the Fermi level.", "The resistivity times λ is 20.4 × 10⁻¹⁶ Ω m² along b, 416 along c and 471 normal to the bc plane, with a harmonic mean of 56.1.", "Its free electrons move almost only along one direction. Such a metal often opens a gap by a Peierls distortion, which needs a larger cell or less symmetry than the relaxation allows."]}, "run_times": {"this_property": ["r²SCAN+rVV10 single point with band energies, 5 runs (14 atoms, 120 k-points): from 33 s (bands at 64 k-points) to 63 s (bands at 390 k-points) on 16 vCPUs, summing to 4.3 min.", "BoltzTraP2, band interpolation and Boltzmann transport, 3 runs (14 atoms, 3 bands): from 2 s (64 irreducible k-points) to 3 s (390 irreducible k-points) on 4 vCPUs (AMD EPYC), summing to 7 s.", "Together these used 69 vCPU-minutes."]}}